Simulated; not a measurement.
{"formula": "Ag4RhF7", "space_group": "F-43m", "property": "phonon spectrum", "method": {"name": "harmonic phonons by finite displacements in r²SCAN", "program": "Our DFT code for the forces and phonopy 4.13 for the interpolation, with our own scripts for the force constants and sums", "known_error": "In our tests of r²SCAN, 11 of 136 crystals with a measured structure had an imaginary mode, and in 7 crystals whose lowest mode was at 20i to 73i cm⁻¹, VASP's lay within 9 cm⁻¹ of it."}, "notes": ["The force constants are from frozen waves at 3 distinct wavevectors, on a superlattice that is at least 13 Å across.", "The LO–TO splitting is from Born charges and ε∞ found by perturbation theory in our DFT code with r²SCAN.", "The optical frequencies at Γ are without the shift of the longitudinal modes.", "The zone's boundary is listed only where a wave doubles the cell.", "The dispersion's lines are in the reciprocal axes of the conventional cell, and run from Γ up to the wave that doubles the primitive cell. A point with * is interpolated, which is least sure for the lowest branches, and can make a real mode imaginary. At ζ = 0 the longitudinal modes have their shift for that direction.", "A negative frequency is an imaginary one.", "The remaining notes are on the crystal's structure and ground state.", "r²SCAN puts Cu's and Ag's filled d levels too high, so such a compound's gap is typically 1 to 2 eV too narrow, and can close."], "caution": "Some of these results are doubtful; see the notes after them.", "structure": {"cell": {"a": 9.595}, "sites": [["Ag", "16e", 0.3894, 0.3894, 0.3894], ["Rh", "4a", 0, 0, 0], ["F", "4c", 0.25, 0.25, 0.25], ["F", "24f", 0.2072, 0, 0]], "relaxed_in": "r²SCAN", "starting_structure": "a calculated one, made by putting other elements into a structure from the Materials Project or the Crystallography Open Database and relaxing it with the learned potential PET-OMat"}, "values": {"has_imaginary_modes": true, "most_imaginary_frequency_cm-1": -54, "most_imaginary_at": "L", "highest_frequency_cm-1": 550, "optical_frequencies_at_gamma_cm-1": [-41, -41, -41, 45, 45, 45, 72, 72, 72, 105, 105, 112, 112, 112, 140, 202, 202, 202, 239, 239, 239, 243, 243, 243, 292, 292, 292, 484, 484, 484, 495, 495, 539], "highest_longitudinal_frequency_at_gamma_cm-1": 546, "frequencies_at_zone_boundary_cm-1": {"L": [-54, -28, -28, 28, 28, 48, 48, 70, 76, 76, 88, 88, 88, 97, 116, 125, 125, 126, 197, 198, 198, 229, 229, 235, 259, 259, 264, 285, 286, 286, 475, 475, 498, 498, 534, 550], "X": [-38, -32, -32, 25, 25, 53, 53, 57, 74, 79, 86, 86, 103, 113, 113, 124, 124, 126, 193, 193, 198, 224, 224, 239, 267, 267, 278, 279, 279, 281, 483, 483, 483, 495, 524, 534]}, "dispersion_cm-1": {"(ζ, 0, 0)": {"ζ = 0": [-41, -41, -41, 0, 0, 0, 45, 45, 47, 72, 72, 72, 105, 105, 112, 112, 122, 140, 202, 202, 211, 239, 239, 239, 243, 243, 249, 292, 292, 294, 484, 484, 495, 495, 539, 546], "ζ = 1/2*": [-38, -38, -38, 16, 16, 49, 49, 57, 62, 73, 81, 81, 93, 103, 118, 118, 125, 132, 198, 198, 204, 229, 229, 239, 256, 256, 258, 287, 287, 291, 485, 485, 487, 496, 535, 542], "ζ = 1": [-38, -32, -32, 25, 25, 53, 53, 57, 74, 79, 86, 86, 103, 113, 113, 124, 124, 126, 193, 193, 198, 224, 224, 239, 267, 267, 278, 279, 279, 281, 483, 483, 483, 495, 524, 534]}, "(ζ, ζ, 0)": {"ζ = 0": [-41, -41, -41, 0, 0, 0, 45, 45, 47, 72, 72, 72, 105, 105, 112, 112, 122, 140, 202, 202, 211, 239, 239, 239, 243, 243, 249, 292, 292, 294, 484, 484, 495, 495, 539, 546], "ζ = 1/2*": [-51, -33, 16, 27, 33, 47, 50, 62, 68, 77, 81, 85, 96, 99, 117, 125, 125, 127, 196, 199, 199, 226, 229, 237, 259, 261, 265, 284, 286, 287, 474, 485, 490, 497, 534, 544], "ζ = 7/12*": [-51, -31, 25, 32, 33, 49, 51, 60, 70, 73, 85, 85, 98, 102, 116, 124, 126, 128, 195, 197, 199, 225, 227, 237, 262, 263, 269, 282, 285, 285, 475, 485, 488, 497, 534, 541], "ζ = 1": [-38, -32, -32, 25, 25, 53, 53, 57, 74, 79, 86, 86, 103, 113, 113, 124, 124, 126, 193, 193, 198, 224, 224, 239, 267, 267, 278, 279, 279, 281, 483, 483, 483, 495, 524, 534]}, "(ζ, ζ, ζ)": {"ζ = 0": [-41, -41, -41, 0, 0, 0, 45, 45, 47, 72, 72, 72, 105, 105, 112, 112, 122, 140, 202, 202, 211, 239, 239, 239, 243, 243, 249, 292, 292, 294, 484, 484, 495, 495, 539, 546], "ζ = 1/4*": [-49, -34, -34, 17, 17, 47, 47, 54, 62, 74, 74, 86, 95, 95, 121, 121, 121, 134, 200, 200, 204, 231, 231, 237, 253, 253, 256, 289, 289, 290, 479, 479, 497, 497, 536, 549], "ζ = 1/2": [-54, -28, -28, 28, 28, 48, 48, 70, 76, 76, 88, 88, 88, 97, 116, 125, 125, 126, 197, 198, 198, 229, 229, 235, 259, 259, 264, 285, 286, 286, 475, 475, 498, 498, 534, 550]}}, "density_of_states": {"bin_width_cm-1": 40, "percent_of_modes": [6, 14, 14, 8, 7, 10, 9, 8, 0, 0, 0, 3, 8, 6], "percent_imaginary": 7.6}, "mean_frequency_cm-1": null, "zero_point_energy_meV_per_atom": null, "vibrational_entropy_J_per_K_mol_atoms": null, "isochoric_heat_capacity_J_per_K_mol_atoms": null}, "ground_state": {"method": "r²SCAN", "program": "our DFT code", "energy_above_hull_meV_per_atom": 108, "magnetic_order": "none"}, "notes_on_the_results": {"notes": ["There are imaginary modes at 3 of the 3 wavevectors that were calculated. The lowest calculated mode is 54i cm⁻¹ at L. It has 60% of its kinetic energy on Ag and 40% on F, and moves the atoms mostly across the wavevector. F moves furthest. So the crystal would distort at 0 K, unless zero-point motion prevents it. Heat can make such a structure stable, which harmonic phonons can't show.", "The sums over the modes don't count as values, since they need every mode to be real. With every imaginary mode, which is 7.6% of all, taken as a real one of the same size, the sums over the zone give a mean frequency of 202 cm⁻¹, a zero-point energy of 37.5 meV per atom, and at 298 K an entropy of 36.3 and a heat capacity of 22.3 J/(K·mol of atoms). The lowest gap in the spectrum runs from 140 to 193 cm⁻¹."]}, "run_times": {"this_property": ["Our DFT code, r²SCAN single point (12 atoms, 6×6×6 k-mesh): 15 s on 4 vCPUs (AMD EPYC).", "Our DFT code, r²SCAN single point, 21 runs: from 15 s (12 atoms, 6×6×6 k-mesh) to 48 s (24 atoms, 108 k-points) on 16 vCPUs (AMD EPYC), summing to 11 min.", "Our DFT code, r²SCAN DFPT permittivity and Born charges with their ground state (12 atoms, 6×6×6 k-mesh, further k-points of its own for the field's response): 26 s on 16 vCPUs (AMD EPYC).", "phonopy, phonon spectrum and thermal properties from given force constants (12 atoms): 2 s on 4 vCPUs (AMD EPYC).", "phonopy, phonon density of states from given force constants (12 atoms): 2 s on 4 vCPUs (AMD EPYC).", "phonopy, phonon dispersion from given force constants (12 atoms): 1 s on 4 vCPUs (AMD EPYC).", "Together these used 3.1 vCPU-hours."]}}